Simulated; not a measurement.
{"series": "Ions by the loss of CF3 from Si(CF3)ₙ, in the gas", "what_changes": "the number of CF3 ligands, n", "about": "These values are gathered from the members' own records, and the series may have further members that aren't given here. A pair of members is compared in the methods that have both. The methods disagree on it if two put it in opposite orders, each by more than any stated margin, and it's otherwise too close to tell if one is within that margin. Signs are counted likewise. A percentage is null where the mean size is within the margin. Agreement between methods doesn't show that they're right.", "quantities": [{"quantity": "the threshold at 0 K of dissociative attachment, with the electron on what is lost, in eV", "methods_and_checks": ["A threshold is the least energy that an electron has to bring for the parts at rest, with no barrier or resonance calculated, and a negative one means that the step gives out energy. Single points in PySCF, in a triple-zeta basis with diffuse functions (quadruple zeta for CCSD(T)), on ωB97X-D3(BJ) structures, with a shared spin–orbit shift and, unless the value is vertical, zero-point energy. A member may never have been made. Each ion has the lowest form that any start reached. Other isomers weren't searched for, and may lie lower. Thresholds of attachment aren't checked against measurements."], "members": [{"member": "e⁻ + Si(CF3) → Si + CF3⁻", "ωB97M-V": 1.1, "PBE0-D3(BJ)": 1.22, "r²SCAN-D4": 1.15, "B2GP-PLYP-D3(BJ)": 1.1, "CCSD(T)": 1.06}, {"member": "e⁻ + Si(CF3)2 → Si(CF3) + CF3⁻", "ωB97M-V": 1.25, "PBE0-D3(BJ)": 1.27, "r²SCAN-D4": 1.23, "B2GP-PLYP-D3(BJ)": 1.21, "CCSD(T)": 1.21}, {"member": "e⁻ + Si(CF3)3 → Si(CF3)2 + CF3⁻", "ωB97M-V": 0.4, "PBE0-D3(BJ)": 0.88, "r²SCAN-D4": 0.95, "B2GP-PLYP-D3(BJ)": 0.62}, {"member": "e⁻ + Si(CF3)4 → Si(CF3)3 + CF3⁻", "ωB97M-V": 1.81, "PBE0-D3(BJ)": 1.81, "r²SCAN-D4": 1.74, "B2GP-PLYP-D3(BJ)": 1.8}], "agreement": {"margin": 0.05, "all methods": {"on_each_member's_sign": {"agree": 4, "disagree": 0}, "on_each_pair's_order": {"agree": 5, "disagree": 0, "too_close_to_tell": 1}}, "PBE0-D3(BJ) against ωB97M-V": {"on_each_member's_sign": {"agree": 4, "disagree": 0}, "on_each_pair's_order": {"agree": 5, "disagree": 0, "too_close_to_tell": 1}, "mean_difference": 0.155, "mean_absolute_difference_as_percent_of_the_mean_size": 13.6, "mean_absolute_difference_in_changes_between_members_as_percent_of_their_mean_size": 35.2}, "r²SCAN-D4 against ωB97M-V": {"on_each_member's_sign": {"agree": 4, "disagree": 0}, "on_each_pair's_order": {"agree": 6, "disagree": 0}, "mean_difference": 0.127, "mean_absolute_difference_as_percent_of_the_mean_size": 15.1, "mean_absolute_difference_in_changes_between_members_as_percent_of_their_mean_size": 44.1}, "B2GP-PLYP-D3(BJ) against ωB97M-V": {"on_each_member's_sign": {"agree": 4, "disagree": 0}, "on_each_pair's_order": {"agree": 6, "disagree": 0}, "mean_difference": 0.0425, "mean_absolute_difference_as_percent_of_the_mean_size": 5.9, "mean_absolute_difference_in_changes_between_members_as_percent_of_their_mean_size": 18.0}, "CCSD(T) against ωB97M-V": {"on_each_member's_sign": {"agree": 2, "disagree": 0}, "on_each_pair's_order": {"agree": 1, "disagree": 0}, "mean_difference": -0.04, "mean_absolute_difference_as_percent_of_the_mean_size": 3.4, "mean_absolute_difference_in_changes_between_members_as_percent_of_their_mean_size": 0.0}}}, {"quantity": "the threshold at 0 K of dissociative ionisation, in eV", "methods_and_checks": ["A threshold is the least energy that an electron has to bring for the parts at rest, with no barrier or resonance calculated, and a negative one means that the step gives out energy. Single points in PySCF, in a triple-zeta basis with diffuse functions (quadruple zeta for CCSD(T)), on ωB97X-D3(BJ) structures, with a shared spin–orbit shift and, unless the value is vertical, zero-point energy. A member may never have been made. Each ion has the lowest form that any start reached. Other isomers weren't searched for, and may lie lower. The check that follows covers only the members that are marked as within it. On 16 measured thresholds of dissociative ionisation (of halomethanes, three hydrides and three carbonyls), ωB97M-V is off by a mean of 0.25 eV (2.1%), which passes the limit of 3% that was set beforehand, as do its trends."], "members": [{"member": "e⁻ + Si(CF3) → Si⁺ + CF3 + 2 e⁻", "ωB97M-V": 10.83, "PBE0-D3(BJ)": 10.91, "r²SCAN-D4": 10.95, "B2GP-PLYP-D3(BJ)": 10.75, "CCSD(T)": 10.94}, {"member": "e⁻ + Si(CF3)2 → Si(CF3)⁺ (rearranged) + CF3 + 2 e⁻", "note": "Si(CF3)⁺ has 1 stretched or broken C–F bond (2.72 Å) and 1 new Si–F contact at a bonding distance (1.57 Å). So this value isn't comparable with an intact ion's.", "ωB97M-V": 9.46, "PBE0-D3(BJ)": 9.56, "r²SCAN-D4": 9.49, "B2GP-PLYP-D3(BJ)": 9.41, "CCSD(T)": 9.55}, {"member": "e⁻ + Si(CF3)3 → Si(CF3)2⁺ (rearranged) + CF3 + 2 e⁻", "note": "Si(CF3)2⁺ has 1 stretched or broken C–F bond (2.85 Å) and 1 new Si–F contact at a bonding distance (1.55 Å). So this value isn't comparable with an intact ion's.", "ωB97M-V": 10.12, "PBE0-D3(BJ)": 10.01, "r²SCAN-D4": 9.88, "B2GP-PLYP-D3(BJ)": 10.03}, {"member": "e⁻ + Si(CF3)4 → Si(CF3)3⁺ (rearranged) + CF3 + 2 e⁻", "note": "Si(CF3)3⁺ has 1 stretched or broken C–F bond (2.62 Å), 1 stretched or broken F–C bond (2.60 Å) and 2 new Si–F contacts at a bonding distance (1.58 Å). So this value isn't comparable with an intact ion's.", "ωB97M-V": 9.88, "PBE0-D3(BJ)": 10.01, "r²SCAN-D4": 9.79, "B2GP-PLYP-D3(BJ)": 9.76}], "agreement": {"margin": 0.05, "all methods": {"on_each_member's_sign": {"agree": 4, "disagree": 0}, "on_each_pair's_order": {"agree": 5, "disagree": 0, "too_close_to_tell": 1}}, "PBE0-D3(BJ) against ωB97M-V": {"on_each_member's_sign": {"agree": 4, "disagree": 0}, "on_each_pair's_order": {"agree": 5, "disagree": 0, "too_close_to_tell": 1}, "mean_difference": 0.05, "mean_absolute_difference_as_percent_of_the_mean_size": 1.0, "mean_absolute_difference_in_changes_between_members_as_percent_of_their_mean_size": 17.0}, "r²SCAN-D4 against ωB97M-V": {"on_each_member's_sign": {"agree": 4, "disagree": 0}, "on_each_pair's_order": {"agree": 6, "disagree": 0}, "mean_difference": -0.045, "mean_absolute_difference_as_percent_of_the_mean_size": 1.2, "mean_absolute_difference_in_changes_between_members_as_percent_of_their_mean_size": 27.6}, "B2GP-PLYP-D3(BJ) against ωB97M-V": {"on_each_member's_sign": {"agree": 4, "disagree": 0}, "on_each_pair's_order": {"agree": 6, "disagree": 0}, "mean_difference": -0.085, "mean_absolute_difference_as_percent_of_the_mean_size": 0.8, "mean_absolute_difference_in_changes_between_members_as_percent_of_their_mean_size": 5.1}, "CCSD(T) against ωB97M-V": {"on_each_member's_sign": {"agree": 2, "disagree": 0}, "on_each_pair's_order": {"agree": 1, "disagree": 0}, "mean_difference": 0.1, "mean_absolute_difference_as_percent_of_the_mean_size": 1.0, "mean_absolute_difference_in_changes_between_members_as_percent_of_their_mean_size": 1.5}}}, {"quantity": "the threshold at 0 K of dissociative attachment, with the electron on what remains, in eV", "methods_and_checks": ["A threshold is the least energy that an electron has to bring for the parts at rest, with no barrier or resonance calculated, and a negative one means that the step gives out energy. Single points in PySCF, in a triple-zeta basis with diffuse functions (quadruple zeta for CCSD(T)), on ωB97X-D3(BJ) structures, with a shared spin–orbit shift and, unless the value is vertical, zero-point energy. A member may never have been made. Each ion has the lowest form that any start reached. Other isomers weren't searched for, and may lie lower. Thresholds of attachment aren't checked against measurements."], "members": [{"member": "e⁻ + Si(CF3) → Si⁻ + CF3", "ωB97M-V": 1.65, "PBE0-D3(BJ)": 1.28, "r²SCAN-D4": 1.13, "B2GP-PLYP-D3(BJ)": 1.5, "CCSD(T)": 1.42}, {"member": "e⁻ + Si(CF3)2 → Si(CF3)⁻ + CF3", "ωB97M-V": 1.33, "PBE0-D3(BJ)": 0.83, "r²SCAN-D4": 0.68, "B2GP-PLYP-D3(BJ)": 1.05, "CCSD(T)": 1.08}, {"member": "e⁻ + Si(CF3)3 → Si(CF3)2⁻ + CF3", "ωB97M-V": -0.04, "PBE0-D3(BJ)": -0.09, "r²SCAN-D4": -0.12, "B2GP-PLYP-D3(BJ)": -0.1}, {"member": "e⁻ + Si(CF3)4 → Si(CF3)3⁻ + CF3", "ωB97M-V": -0.06, "PBE0-D3(BJ)": -0.07, "r²SCAN-D4": -0.12, "B2GP-PLYP-D3(BJ)": -0.1}], "agreement": {"margin": 0.05, "all methods": {"on_each_member's_sign": {"agree": 3, "disagree": 0, "too_close_to_tell": 1}, "on_each_pair's_order": {"agree": 5, "disagree": 0, "too_close_to_tell": 1}}, "PBE0-D3(BJ) against ωB97M-V": {"on_each_member's_sign": {"agree": 3, "disagree": 0, "too_close_to_tell": 1}, "on_each_pair's_order": {"agree": 5, "disagree": 0, "too_close_to_tell": 1}, "mean_difference": -0.233, "mean_absolute_difference_as_percent_of_the_mean_size": 30.2, "mean_absolute_difference_in_changes_between_members_as_percent_of_their_mean_size": 27.5}, "r²SCAN-D4 against ωB97M-V": {"on_each_member's_sign": {"agree": 3, "disagree": 0, "too_close_to_tell": 1}, "on_each_pair's_order": {"agree": 5, "disagree": 0, "too_close_to_tell": 1}, "mean_difference": -0.328, "mean_absolute_difference_as_percent_of_the_mean_size": 42.5, "mean_absolute_difference_in_changes_between_members_as_percent_of_their_mean_size": 34.0}, "B2GP-PLYP-D3(BJ) against ωB97M-V": {"on_each_member's_sign": {"agree": 3, "disagree": 0, "too_close_to_tell": 1}, "on_each_pair's_order": {"agree": 5, "disagree": 0, "too_close_to_tell": 1}, "mean_difference": -0.132, "mean_absolute_difference_as_percent_of_the_mean_size": 17.2, "mean_absolute_difference_in_changes_between_members_as_percent_of_their_mean_size": 12.5}, "CCSD(T) against ωB97M-V": {"on_each_member's_sign": {"agree": 2, "disagree": 0}, "on_each_pair's_order": {"agree": 1, "disagree": 0}, "mean_difference": -0.24, "mean_absolute_difference_as_percent_of_the_mean_size": 16.1, "mean_absolute_difference_in_changes_between_members_as_percent_of_their_mean_size": 6.3}}}]}